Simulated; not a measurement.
{"material": "amorphous W₇₂Ti₂₈", "nominal_atomic_percent": {"Ti": 28.0, "W": 72.0}, "how_its_cells_were_made": "The learned potential PET-MAD-S 1.6 cooled 6 melts of about 100 atoms (starting temperature 2800 to 3300 K) at 23 to 210 K/ps, with its pressure corrected to DFT's, to 45% of their starting temperature, and then to 300 K in a few ps. VASP, in r²SCAN at one k-point, without spin, then relaxed each glass's atoms and volume at 0 K. So fast a quench leaves more disorder than a real glass has, and the composition may really crystallise or unmix.", "cell": "Number 3 of 5. One cell's values scatter about the glass's.", "atoms_in_the_cell": {"Ti": 28, "W": 72}, "structure": {"method": "A learned potential's quench, relaxed in r²SCAN by VASP.", "cubic_cell_side_angstrom": 11.835, "positions_angstrom": {"Ti": [[3.48, 2.96, 7.21], [8.69, 9.75, 3.88], [5.32, 9.64, 10.09], [11.34, 3.32, 0.64], [3.25, 9.51, 5.38], [3.49, 11.83, 3.34], [0.41, 8.49, 0.03], [11.45, 1.25, 6.64], [11.58, 2.6, 4.11], [9.45, 3.86, 5.41], [4.61, 10.95, 0.92], [9.53, 6.93, 4.08], [6.18, 3.03, 2.56], [2.16, 6.33, 10.22], [6.27, 0.37, 3.24], [10.33, 6.24, 6.87], [7.31, 7.92, 11.2], [2.62, 6.8, 1.06], [1.08, 3.77, 9.74], [9.42, 6.21, 0.23], [1.44, 4.87, 2.84], [6.24, 5.76, 1.23], [0.12, 5.63, 5.01], [6.97, 7.6, 3.29], [6.66, 3.04, 5.54], [10.47, 11.81, 4.38], [11.33, 6.22, 9.42], [2.56, 9.3, 2.31]], "W": [[1.56, 3.38, 5.64], [8.12, 4.42, 7.83], [6.96, 1.25, 0.79], [4.82, 6.74, 10.79], [5.12, 0.55, 5.67], [3.94, 2.82, 4.29], [5.12, 5.06, 6.91], [5.66, 0.71, 10.5], [5.24, 9.71, 3.49], [3.94, 4.48, 2.18], [7.04, 0.11, 8.06], [2.36, 0.68, 5.85], [6.27, 7.06, 8.48], [1.7, 11.25, 1.01], [4.0, 1.69, 1.09], [5.9, 2.79, 8.48], [1.07, 11.21, 4.0], [3.67, 7.47, 7.96], [10.46, 4.7, 2.61], [3.49, 2.34, 10.05], [1.65, 1.11, 8.5], [2.44, 4.04, 0.16], [9.81, 11.47, 9.11], [0.99, 8.36, 9.19], [3.05, 5.93, 5.38], [0.47, 10.61, 6.86], [5.4, 7.65, 5.67], [5.47, 3.46, 11.54], [4.04, 7.2, 3.31], [1.77, 5.44, 7.59], [9.35, 10.84, 6.58], [4.11, 4.76, 9.34], [8.28, 8.27, 6.28], [11.29, 3.76, 7.46], [8.95, 1.94, 7.61], [9.81, 4.13, 9.96], [11.01, 8.89, 5.17], [8.23, 3.76, 0.63], [9.95, 8.81, 10.48], [2.92, 9.0, 11.05], [11.46, 7.06, 2.26], [1.4, 7.77, 4.03], [4.34, 0.42, 8.15], [0.58, 10.85, 9.89], [11.1, 1.8, 9.6], [1.21, 1.51, 11.54], [7.97, 4.9, 3.2], [10.81, 10.96, 0.05], [6.93, 9.96, 1.43], [11.4, 0.88, 2.05], [8.79, 6.84, 9.06], [6.78, 10.34, 5.58], [1.91, 2.16, 2.64], [11.3, 9.8, 2.58], [0.28, 5.59, 0.15], [7.84, 9.46, 8.69], [7.87, 2.19, 10.05], [7.96, 10.95, 11.02], [9.26, 8.81, 1.25], [3.14, 11.61, 10.55], [9.64, 1.46, 11.8], [7.5, 5.9, 5.74], [7.13, 5.1, 10.35], [5.52, 5.21, 4.13], [2.76, 10.15, 8.16], [10.55, 8.84, 7.94], [4.98, 8.29, 1.04], [1.22, 7.9, 6.69], [5.37, 9.6, 7.49], [8.96, 11.54, 1.97], [8.89, 2.25, 2.85], [8.19, 0.95, 5.17]]}}, "density": {"method": "The volume that VASP's r²SCAN gave after the learned potential's quench.", "known_error": "Against 31 measured amorphous metals it was 3% high on average, and its root-mean-square error in a change was 9%.", "g_per_cm3": 14.6}, "resistivity": {"method": "Calculated by the Kubo–Greenwood formula, in r²SCAN without spin, by our plane-wave PAW DFT code, at 500 eV on a shifted 3×3×3 mesh. The formula's delta function is broadened to a half-width of 0.1 eV at 1/e of its height. The conductivity is averaged over the axes. The structure is VASP's relaxed one, with no thermal motion, so the temperature enters only by the Fermi function. Spin–orbit coupling, localisation beyond the cell, and a real sample's impurities, voids and surfaces are left out.", "known_error": "It narrowly missed our bar on 93 measured amorphous metals with under 40% of Mn, Fe and Co. It was about 10% low on average, and the root-mean-square error of the logarithm was 26% (32% among films), against 53% for one constant. By a split made afterwards, the 71 that are based on transition metals give 21% against 28%, with 83% of clearly different pairs in the right order, where our bar is 85%. All ten that measure over 300 µΩ cm came out at 0.4 to 0.7 of that. Only one of the 93 held nitrogen, and none was a boride or phosphide of an early transition metal.", "at_300_k_microohm_cm": 140.0, "at_other_broadenings_microohm_cm": {"0.05 eV": 142.0, "0.2 eV": 141.0, "0.4 eV": 136.0}, "notes_on_the_results": {"cautions": ["Among the checked alloys that were calculated at 100 to 200 µΩ cm, one constant did as well as this method (22%), so a small difference from another such alloy may not be real."]}}, "density_of_states": {"method": "Our sums over the same levels, in r²SCAN without spin, by our plane-wave PAW DFT code, each broadened by exp(−x²/s²) with s = 0.15 eV, and counting both spins.", "known_error": "It wasn't checked against measurements. A measured Sommerfeld coefficient is larger than the bare one, by the electrons' coupling to vibrations and spins.", "at_the_fermi_level_per_ev_and_atom": 0.84}, "run_times": ["r²SCAN ground state and Kubo–Greenwood sums in our DFT code (100 atoms): 326 s on 16 vCPUs (AMD EPYC)."]}